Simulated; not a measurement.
{"title": "Selective deposition: the packing of a layer of Et₂S [diethyl sulfide] on bare Cu(111)", "series": [{"series": "Selective deposition: a layer of Et₂S [diethyl sulfide] on each surface", "what_changes": "the surface"}, {"series": "Selective deposition: a layer of each inhibitor on bare Cu(111)", "what_changes": "the inhibitor"}], "layer": "a layer of C₄H₉S from Et₂S, held by S–Cu and C–Cu bonds", "equation": "Et₂S → C₄H₉S* + ½ H₂", "notation": "A star marks what is bound to the surface.", "method": {"slab": "The slab was cut from the bulk crystal, with 4 atomic layers. The lowest 2 are held at the bulk's places. Its pattern was then repeated in a wider cell. For this record DFT relaxed all but the 54 held atoms of the slab's 108 (Cu₁₀₈), in a periodic cell of 13.08 by 13.08 Å at 120° (1.48 nm²) that is 25 Å high.", "dft": "Plane-wave PAW DFT, with a cutoff of 510 eV (around which the plane waves fade out), a 2×2 mesh of k-points shifted from Γ by 0.5 and 0.5 of a step, Gaussian smearing of 0.2 eV and a dipole correction. Each gas is one molecule in a box, at the same cutoff. Structures were converged on r²SCAN+rVV10's own forces, nearly always to 0.04 eV/Å, and to 0.1 unless a doubt says otherwise, by our optimiser, in which a learned potential only chooses the next point. Each energy is then a single point with a search for lower electronic states, magnetic ones included. The values in optB88-vdW, rev-vdW-DF2 and RPBE are such single points on r²SCAN+rVV10's structures, and not those methods' own minima or saddles. RPBE has no dispersion term, so can put a state that dispersion binds, as it does a large adsorbed molecule, far too high.", "form": "Its form is the product of a first reaction on the clean face: scission of one of its C–H bonds. Our rule on r²SCAN+rVV10's rates picked it as the likeliest to last, of the forms that were calculated. The hydrogen that it leaves on the face is taken to go as H₂, with no barrier calculated. The fragment may well go on to lose more, which this layer leaves out.", "search": "Molecules were added one at a time, from 501 starts in all, which the potential PET-MAD (PET-MAD-S 1.6, learned from r²SCAN without spin), with D3(BJ) added, relaxed and ranked. The molecules could change their sites, and evenly spaced starts were tried too. The best were also annealed from 450 K with a second learned potential. At each listed coverage DFT took a few steps from the best few of each search, and relaxed the lowest. A lower packing may exist."}, "known_errors": ["This method's transition states missed our check against measurements: r²SCAN+rVV10 put 18 of 19, mostly of small molecules on silicon and metals, lower against the gas than experiments do, and was off by 0.38 eV on average (76% of their mean size, or 3.7 decades in a rate at 250 °C), and rev-vdW-DF2 by 0.30 eV (59%). A second check judged r²SCAN+rVV10's mean errors by pass marks that we fixed beforehand. Its measurements are mostly of small molecules, and its desorptions mostly of weakly bound ones, near 200 K. The 55 free-energy barriers to desorption from metals were 22% off, mostly too high, which passes, but is no better than guessing one value for all (rev-vdW-DF2 was 30% off, mostly too low, and misses). Without Au and Ag r²SCAN+rVV10's error is 32%, which would miss. The 31 on bare oxides and graphite were 18% off, which passes (rev-vdW-DF2 was 29% off, and misses). The 20 prefactors of desorption were 1.5 decades off, mostly too high, which only just passes, but is no better than guessing one value for all. The 16 free-energy barriers to a first reaction on metals were 26% off, mostly too low, which misses (rev-vdW-DF2 was 26% off, mostly too low, and misses). The 14 free-energy barriers to a layer's decomposition on metals were 51% off, mostly too high, which misses, and is no better than guessing one value for all (rev-vdW-DF2 was 50% off, and misses). The worst was four times too high, in a perfect layer that left its fragments no free site, and 3 more layers gave no value. The 10 chances that a precursor reacts at a collision were 4.2 decades off, too high in 8, which misses, and is no better than guessing one value for all (rev-vdW-DF2 was 4.0 decades off, too high in 8, and misses). About half of those references are our estimates from the dose that saturates a face, whereas the calculation is for its best site. The 12 chances that H₂ or CH₄ reacts at a collision with a metal were 1.6 decades off, too high in 12, which passes (rev-vdW-DF2 was 1.0 decades off, too high in 10, and passes). The 43 full layers' densities were 27% off, which misses. On metals the outcome was right for 42 of 43 molecules that react on heating, and 18 of 27 that leave whole, which misses. Another 5 of its slowest cases hadn't ended. No rate was checked for a precursor of Mo, Ru or Hf, on a native oxide, or for any precursor on a layer.", "Of 30 random early layers that were searched again, twice as hard and from another seed, 28 (nine on conductors) were compared in r²SCAN+rVV10, as the other two had since been given another form. The full layer's count changed in 10 (36%), by one molecule in seven and by two in three, so its density is rough. At the same coverage the mean energy of adding moved by 0.05 eV on average (4% of its mean size), either way. The first molecule's moved by over 0.1 eV in five, and by 0.69 eV (32%) at most.", "Every molecule takes one form, that of the first on the clean face, and counts only if it lies about as close to the face as that. Later reactions, such as further bonds to the face or cross-links, are left out, as are the barriers to adding each molecule. The cell holds a whole number of molecules, so the density comes in steps of 0.67 per nm². A real layer has disorder and gaps that so small a cell can't show.", "Energies are electronic ones, extrapolated to no smearing, with no zero-point, thermal or entropy terms and no spin–orbit coupling. They hold for this slab and coverage, and the slab's size wasn't varied for this case.", "These are calculated steps on ideal slabs, and no forecast of whether or where a film grows, even where the methods agree. A rule that we built on such steps called 22 of 50 published cases of selective deposition rightly (44%), where always saying “no selectivity” gets 25."], "coverages": {"about": "An energy of adding is the equation's, for each molecule that was added since the row before, and is negative where that is favourable. Heights are those of each molecule's top atom above the clean face's four highest heavy atoms. The hidden share and the widest opening (a circle's diameter) are of the molecules' van der Waals spheres, seen from straight above. The spacing is the mean distance to the nearest molecule's foot. Charges are Bader's, for each molecule's largest fragment. All but the energies are r²SCAN+rVV10's.", "in_order": [{"molecules": 0, "per_nm2": 0.0, "dipole_e_Å": 0.01, "work_function_eV": 4.94}, {"molecules": 1, "per_nm2": 0.7, "energy_of_adding_eV": {"r²SCAN+rVV10": -0.41, "rev-vdW-DF2": -0.05, "optB88-vdW": -0.04, "RPBE": 1.2}, "bonds_to_the_face": {"C–Cu": {"for_each_molecule": 1.0, "mean_Å": 2.02}, "S–Cu": {"for_each_molecule": 3.0, "mean_Å": 2.42}}, "heights_Å": [4.3], "spacing_Å": 13.1, "hidden_share": 0.22, "widest_opening_Å": 8.3, "charge_e": -0.27, "dipole_e_Å": 0.71, "work_function_eV": 4.1}, {"molecules": 2, "per_nm2": 1.3, "bonds_to_the_face": {"C–Cu": {"for_each_molecule": 1.0, "mean_Å": 2.02}, "S–Cu": {"for_each_molecule": 2.0, "mean_Å": 2.39}}, "heights_Å": [4.3, 4.6], "spacing_Å": 5.9, "hidden_share": 0.46, "widest_opening_Å": 5.6, "charge_e": -0.27, "dipole_e_Å": 1.03, "work_function_eV": 3.72}, {"molecules": 3, "per_nm2": 2.0, "bonds_to_the_face": {"C–Cu": {"for_each_molecule": 1.0, "mean_Å": 2.01}, "S–Cu": {"for_each_molecule": 1.7, "mean_Å": 2.4}}, "heights_Å": [4.3, 4.5, 4.6], "spacing_Å": 5.7, "hidden_share": 0.68, "widest_opening_Å": 5.0, "charge_e": -0.31, "dipole_e_Å": 1.3, "work_function_eV": 3.37}, {"molecules": 4, "per_nm2": 2.7, "is": "the full layer", "bonds_to_the_face": {"C–Cu": {"for_each_molecule": 1.0, "mean_Å": 2.01}, "S–Cu": {"for_each_molecule": 1.5, "mean_Å": 2.37}}, "heights_Å": [4.3, 4.4, 4.5, 4.6], "spacing_Å": 5.7, "hidden_share": 0.89, "widest_opening_Å": 1.5, "charge_e": -0.33, "dipole_e_Å": 1.52, "work_function_eV": 3.11}, {"molecules": 5, "per_nm2": 3.4, "is": "one more than the full layer", "bonds_to_the_face": {"C–Cu": {"for_each_molecule": 1.0, "mean_Å": 2.01}, "S–Cu": {"for_each_molecule": 1.6, "mean_Å": 2.43}}, "heights_Å": [5.0, 5.1, 5.2, 5.5, 5.5], "spacing_Å": 4.7, "hidden_share": 0.97, "widest_opening_Å": 0.8, "charge_e": -0.35, "dipole_e_Å": 1.69, "work_function_eV": 2.9}]}, "full_layer": {"criterion": "By our own criterion the layer is full once further molecules would each gain over 0.5 eV less than the first, on average. That is the least limit that we use.", "molecules": 4, "per_nm2": 2.7, "count_by_each_method_among_the_listed_coverages": {"r²SCAN+rVV10": 4, "rev-vdW-DF2": 4, "optB88-vdW": 4, "RPBE": 4}}, "values": [{"quantity": "the energy of adding the first molecule", "eV": {"r²SCAN+rVV10": -0.41, "rev-vdW-DF2": -0.05, "optB88-vdW": -0.04, "RPBE": 1.2}, "agreement": "The slab's 3 methods with dispersion agree on the sign, and span 0.37 eV, or 90% of r²SCAN+rVV10's value. RPBE, without dispersion, has the opposite sign to r²SCAN+rVV10."}, {"quantity": "the mean energy of adding a molecule, up to the full layer", "eV": {"r²SCAN+rVV10": -0.26, "rev-vdW-DF2": -0.01, "optB88-vdW": -0.09, "RPBE": 1.37}, "agreement": "The slab's 3 methods with dispersion agree on the sign, and span 0.25 eV, or 96% of r²SCAN+rVV10's value. RPBE, without dispersion, has the opposite sign to r²SCAN+rVV10."}], "notes": ["On a 3×3 mesh of k-points, r²SCAN+rVV10 moves the first molecule's energy by -0.01 eV (2%).", "On a 3×3 mesh of k-points, r²SCAN+rVV10 moves the full layer's mean energy by -0.03 eV (10%)."], "structure": {"about": "The full layer as r²SCAN+rVV10 relaxed it, in Å, without the hydrogens on carbon. The vacuum lies along +z.", "cell_in_the_plane": [[13.08, 0.0], [-6.54, 11.33]], "molecules": ["C 5.34 7.99 15.18; C 4.89 9.09 14.24; S 3.12 9.46 14.42; C 3.11 10.95 15.49; C 1.70 11.43 15.73", "C -1.82 10.94 15.15; C -1.28 9.86 14.23; S -2.34 8.43 14.10; C -2.26 7.42 15.64; C -0.91 6.76 15.80", "C 10.15 3.55 15.22; C 9.00 3.57 14.23; S 7.97 5.04 14.40; C 6.83 4.66 15.79; C 5.78 3.62 15.47", "C 1.75 4.43 15.14; C 0.86 3.55 14.27; S 1.38 1.83 14.30; C 0.41 1.01 15.63; C 0.96 -0.38 15.90"], "atoms_of_the_face_that_they_are_bonded_to": "Cu 0.74 3.82 12.28; Cu 0.72 1.20 12.21; Cu 7.20 5.04 12.24; Cu 9.46 3.72 12.27; Cu -3.70 8.80 12.19; Cu -1.40 10.16 12.23; Cu -1.47 7.48 12.20; Cu 2.85 10.07 12.22; Cu 5.09 8.78 12.27"}, "notes_on_the_results": {"doubts": ["At 200 °C, with the inhibitor at 100 Pa and what it gives off at 0.1 Pa, this layer's free energy is about 0.7 eV a cell above that of the clean face, by r²SCAN+rVV10 and a lone molecule's thermal terms. So it would fill only with more of the inhibitor, or less of that gas."]}, "run_times": ["search for a layer's packing with the learned potential PET-MAD and D3(BJ), 7 runs (122 to 206 atoms): 254 to 979 s each on 32 vCPUs (AMD EPYC, Intel Xeon).", "r²SCAN+rVV10 relaxation, with the learned potential PET-MAD choosing the steps, 3 runs (108 to 150 atoms): 65 to 521 s each on 16 vCPUs (AMD EPYC, Intel Xeon).", "r²SCAN+rVV10 single point, with a search for lower electronic states, 9 runs (108 to 192 atoms): 632 to 2,839 s each on 16 vCPUs (AMD EPYC, Intel Xeon).", "anneals by molecular dynamics, and relaxations with a learned potential, and not DFT, 6 runs (122 to 192 atoms): 123 to 152 s each on one shared H100.", "r²SCAN+rVV10 start of a relaxation, with the learned potential PET-MAD choosing the steps, 30 runs (122 to 192 atoms): 111 to 1,147 s each on 16 vCPUs (AMD EPYC, Intel Xeon).", "r²SCAN+rVV10 relaxation of a molecule in the DFT code, with the learned potential PET-MAD choosing the steps, 2 runs (2 to 15 atoms): 13 to 83 s each on 8 vCPUs (AMD EPYC, Intel Xeon).", "r²SCAN+rVV10 single point of a molecule in the DFT code, with a search for lower electronic states, 2 runs (2 to 15 atoms): 14 to 63 s each on 8 vCPUs (AMD EPYC, Intel Xeon).", "search for a layer's weakest molecule with the learned potential PET-MAD and D3(BJ) (164 atoms): 36 s on 16 vCPUs (Intel Xeon).", "rev-vdW-DF2 single point, with a search for lower electronic states, 6 runs (108 to 178 atoms): 336 to 890 s each on 16 vCPUs (AMD EPYC, Intel Xeon).", "optB88-vdW single point, with a search for lower electronic states, 6 runs (108 to 178 atoms): 416 to 1,331 s each on 16 vCPUs (AMD EPYC, Intel Xeon).", "RPBE single point, with a search for lower electronic states, 6 runs (108 to 178 atoms): 419 to 1,368 s each on 16 vCPUs (AMD EPYC, Intel Xeon).", "rev-vdW-DF2 single point of a molecule in the DFT code, with a search for lower electronic states, 2 runs (2 to 15 atoms): 14 to 48 s each on 8 vCPUs (AMD EPYC, Intel Xeon).", "optB88-vdW single point of a molecule in the DFT code, with a search for lower electronic states, 2 runs (2 to 15 atoms): 14 to 49 s each on 8 vCPUs (AMD EPYC, Intel Xeon).", "RPBE single point of a molecule in the DFT code, with a search for lower electronic states, 2 runs (2 to 15 atoms): 7 to 26 s each on 8 vCPUs (AMD EPYC, Intel Xeon).", "r²SCAN+rVV10 single point, with a search for lower electronic states, 3 runs (108 to 164 atoms): 589 to 862 s each on 32 vCPUs (AMD EPYC)."]}